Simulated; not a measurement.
{"formula": "MnRh6Zn", "space_group": "P4/mmm", "property": "magnetic ground state among collinear orders", "method": {"name": "r²SCAN", "program": "dft", "known_error": "On metals of V to Ni other than oxides and halides in our tests, it told rightly whether a magnet has a net moment or is an antiferromagnet in 82 of 96, made strong magnets' net moments 14% too large on average, and gave moments to 13 of 22 that have no magnetic order. Its competing phases and elements may have used any of our builds. Put on one zero, their energies agreed within 0.13 meV per atom in nine of ten, but about one magnetic run in fifty ended in another state."}, "notes": ["The moments are spins alone, and a site's is that within a sphere whose radius is about 0.4 of its atom's shortest bond.", "A label such as Rh2 counts that element's sites, in the structure's order.", "Plain r²SCAN's moments in the antiferromagnetic metals that we tested were about right where the measured ones are large, but 1 to 2 μB too high where those are about 2 μB or less. Plain r²SCAN also gives moments, small or large, to many metals that have no magnetic order."], "caution": "Some of these results are doubtful; see the notes after them.", "structure": {"cell": {"a": 5.376, "c": 3.78}, "sites": [["Mn", "1a", 0, 0, 0], ["Rh", "2f", 0, 0.5, 0], ["Rh", "4k", 0.2491, 0.2491, 0.5], ["Zn", "1c", 0.5, 0.5, 0]], "relaxed_in": "r²SCAN", "starting_structure": "a calculated one from the Alexandria database"}, "values": {"magnetic_order": "antiferromagnetic", "kind_of_order_is_decided_in_this_method": true, "net_moment_μB_per_formula_unit": 0.0, "site_moments_μB": {"Mn": [3.64, -3.64], "Rh2": [0.07, -0.07]}, "list_of_orders": [{"order": "the ground state's order (spins opposed in none of the Mn–Mn pairs at 3.81 Å and all at 5.36 Å)", "energy_meV_per_magnetic_atom": -81}, {"order": "spins opposed in none of the Mn–Mn pairs at 3.81 Å and half at 5.36 Å", "energy_meV_per_magnetic_atom": -50}, {"order": "spins opposed in all of the Mn–Mn pairs at 3.81 Å and half at 5.36 Å", "energy_meV_per_magnetic_atom": -25}, {"order": "spins opposed in all of the Mn–Mn pairs at 3.81 Å and none at 5.36 Å", "energy_meV_per_magnetic_atom": -19.2}, {"order": "parallel spins", "energy_meV_per_magnetic_atom": 0}]}, "ground_state": {"method": "r²SCAN", "program": "dft", "energy_above_hull_meV_per_atom": 54}, "notes_on_the_results": {"notes": ["By their coarse meshes of k-points, the list's energies can be several meV off.", "Spins are parallel out to 3.78 Å, and opposed in all of the Mn–Mn pairs at 5.38 Å and in all at 6.57 Å. The spins form alternating (110) layers, 3.8 Å apart.", "This is the lowest state found from six collinear starts. The list's distances and energies, per Mn, are from rougher runs with fewer k-points, on the structure relaxed from parallel spins. With the two compared states relaxed and with the full k-points, this state lies 83 meV per Mn below parallel spins. The list leaves out further states, from −1.0 up."]}}